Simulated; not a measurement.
{"formula": "Fr2PuF6", "space_group": "P-3m1", "property": "refractive index and optical absorption", "method": {"name": "r²SCAN by independent particles, moved to HSE06's gap, without excitons, local fields, phonons or spin–orbit coupling", "program": "dft", "known_error": "We have no test on magnets, and in our tests on 54 other crystals with direct gaps over 1.2 eV, it missed the refractive index measured below the gap by 3% on average."}, "notes": ["Spin–orbit coupling, which is left out, splits a partly filled f shell, and may change the gap and this spectrum markedly.", "The onsets share the error of HSE06's gap. We have no test on such magnets, and in our tests on four magnetic dioxides of actinides HSE06 missed the measured gap by 0.3 eV on average.", "The remaining notes are on the crystal's structure and ground state.", "Nearly all the compounds of Fr from which the hull is built are copies of like elements' compounds, so a missing competing phase is likelier than usual.", "A partly filled 5f shell has several states in r²SCAN, and a calculation can end in one that is up to 0.1 eV per atom above the lowest, with another gap and another ranking of the magnetic orders.", "r²SCAN puts the filled 5f levels of plutonium too high and the empty ones too low, so the real gap may be much wider than r²SCAN's, as it was by 1.5 to 2 eV in our tests of three dioxides.", "r²SCAN can choose the wrong magnetic order, or give one to a crystal that really has none."], "caution": "Some of these results are doubtful; see the notes after them.", "values": {"refractive_index_at_long_wavelengths": 1.55, "electronic_permittivity": 2.39, "refractive_index_at_589_nm": 1.56, "refractive_index_at_589_nm_by_polarisation": {"across c": 1.57, "along c": 1.54}, "birefringence_at_long_wavelengths": 0.032, "birefringence_at_589_nm": 0.033, "abbe_number": 78, "onset_of_direct_absorption_at_1_per_μm_eV": 6.9, "onset_above_band_gap_eV": 2.92, "onset_of_direct_absorption_at_10_per_μm_eV": 7.3, "direct_absorption_at_589_nm_per_μm": 0, "efficiency_of_an_ideal_solar_cell_0.5_μm_thick_by_direct_absorption_percent": 0.0}, "structure": {"cell": {"a": 6.728, "c": 5.009}, "sites": [["Fr", "2d", "1/3", "2/3", 0.2969], ["Pu", "1a", 0, 0, 0], ["F", "6i", 0.1574, 0.8426, 0.7722]], "relaxed_in": "r²SCAN", "starting_structure": "a guess, made by putting other elements into another crystal's structure, with its cell estimated from like compounds, by learned potentials and a fit to DFT's volumes"}, "ground_state": {"method": "r²SCAN", "program": "dft", "energy_above_hull_meV_per_atom": 0, "magnetic_order": "ferromagnetic", "kind_of_order_is_decided_in_this_method": false}, "notes_on_the_results": {"notes": ["Every transition is moved up by 2.38 eV, which makes the least direct gap 3.98 eV, as in HSE06. That is also its band gap.", "The transition across r²SCAN's least direct gap, at M, is forbidden or nearly so: its Kane energy 2|p|²/m is under 0.01 eV. No transition at that point up to 3.0 eV higher has a mean Kane energy of 1 eV.", "Direct absorption that is under 1 per μm, but can still matter in a thick piece, begins at the least direct gap of 3.98 eV.", "The polarisations' onsets lie close together: their spread, from where one reaches 1 per μm to where all do, is 0.04 eV.", "Up to 11 eV, the mean ε₂, smoothed by 0.1 eV, has peaks of 1.8 at 9.2 eV and 0.81 at 10.3 eV.", "The shift exceeds the gap that it corrects, so the strength of the absorption near the edge is uncertain. Where that absorption is strong, the index is uncertain too, even at long wavelengths. In a magnet one shift for all transitions is crude, and those within an ion's own shell, which colour many such crystals, are missing. Its magnetic order, with its orbitals, has less symmetry than the given structure, and so adds to any difference between polarisations. Domains, or warmth, would average that part out. With Pu, spin–orbit coupling could lower the edge by anything from almost nothing to about 1.2 eV, and no value from this spectrum is corrected for that. If p, d or f levels of Pu form a band edge, spin–orbit coupling mixes them, which can brighten a weak or forbidden transition, though not one that parity forbids. r²SCAN misplaces the f levels of Pu, so the transitions from or to them are unreliable.", "The remaining notes are on the crystal's structure and ground state.", "The ground state's moments on plutonium are the spins alone, without the orbital moments that spin–orbit coupling brings. The real moments on plutonium, and their order, may be quite different, or they may vanish.", "The magnetic order is undecided, since the lowest states are too close to rank with confidence.", "A distortion to a lower symmetry strains the crystal by up to 0.4% and shifts atoms by up to 0.04 Å, which is averaged out in the structure that is given."]}, "run_times": {"this_property": ["HSE06 single point with band energies, 2 runs (9 atoms, 36 k-points, bands at 7 k-points, spin-polarised): 4.3 to 4.9 min each on 16 vCPUs (AMD EPYC).", "PBEsol+U single point, 2 runs (9 atoms, 18 k-points, spin-polarised): 5 to 7 s each on 4 vCPUs (AMD EPYC).", "PBEsol+U search for the lowest filling of the orbitals (9 atoms, 18 k-points, spin-polarised, light settings): 14 s on 4 vCPUs (AMD EPYC).", "r²SCAN single point with independent-particle optics, 2 runs (9 atoms, 192 k-points, spin-polarised): 29 s (1 k-point for the optics, 28 empty bands) and 2.3 min (50 empty bands, k·p interpolation between the k-points) on 16 vCPUs (AMD EPYC).", "Together these used 3.2 vCPU-hours."]}}